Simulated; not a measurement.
{"formula": "Ag4PbP10", "space_group": "R3m", "property": "spin–orbit splittings at the band edges", "method": {"name": "r²SCAN with spin–orbit coupling", "program": "dft", "known_error": "In our tests on 11 semiconductors with no atom heavier than tellurium, r²SCAN's split-off energies were typically 5% under the measured ones (in Carrier and Wei, arXiv:cond-mat/0403409), while its gaps are usually too narrow, and its spin splittings have had only one test against measurement (Sakano et al., arXiv:1205.3005)."}, "notes": ["The bands, and so the gap, were made self-consistent with spin–orbit coupling, with no atom moved.", "Coordinates of k are in the reciprocal axes of the conventional cell."], "caution": "Some of these results are doubtful; see the notes after them.", "structure": {"cell": {"a": 7.629, "c": 18.952}, "sites": [["Ag", "3a", 0, 0, 0], ["Ag", "9b", 0.1618, 0.8382, 0.2113], ["Pb", "3a", 0, 0, 0.4273], ["P", "3a", 0, 0, 0.8679], ["P", "9b", 0.1548, 0.8452, 0.8287], ["P", "9b", 0.1568, 0.8432, 0.7134], ["P", "9b", 0.1779, 0.8221, 0.34]], "relaxed_in": "r²SCAN", "starting_structure": "a calculated one, made by putting other elements into a structure from the Materials Project or the Crystallography Open Database and relaxing it with the learned potential PET-OMat"}, "values": {"r²SCAN_gap_without_the_coupling_eV": 0.42, "r²SCAN_gap_with_the_coupling_eV": 0.34, "valence_top_at": "Γ", "conduction_bottom_at": "near k = (0.01, 0.01, 1.5)", "valence_spin_splitting_meV": 0, "valence_spin_splitting_coefficient_α_eV_Å": 0.06, "conduction_spin_splitting_meV": 20, "conduction_spin_splitting_coefficient_α_eV_Å": 0.58}, "ground_state": {"method": "r²SCAN", "program": "dft", "energy_above_hull_meV_per_atom": 0, "magnetic_order": "none"}, "notes_on_the_results": {"notes": ["In so narrow a gap the coupling may have inverted the bands, which this calculation doesn't check.", "r²SCAN's gap with the coupling, 0.34 eV, is well under HSE06's with spin–orbit coupling, 0.70, which can make the spin splittings many times too large.", "Without the coupling, neither edge is a threefold level that lies clear of the other bands, so no split-off energy is given.", "Spins at the valence edge: the band's two branches lie within 1 meV of each other. Near Γ they part by 2αk, with a linear coefficient α of 0.06 eV Å across [0 0 1] and next to nothing along it. The spins circle round the point at right angles to k, in Rashba's pattern. Their component along any one axis makes up at most 50% of their squared length, with each direction of k weighted by its splitting squared. Rashba's pattern makes up 100% of the spins' squared length, with the same weights.", "Spins at the conduction edge: the band's two branches lie 20 meV apart. The edge lies 0.017 Å⁻¹ from the zone-boundary point k = (0, 0, 1.5), where time reversal makes them meet, and 4.5 meV lower than the band there. Near that point they part by 2αk, with a linear coefficient α of 0.58 eV Å across [0 0 1] and next to nothing along it. The spins circle round the point at right angles to k, in Rashba's pattern. Their component along any one axis makes up at most 50% of their squared length, with each direction of k weighted by its splitting squared. Rashba's pattern makes up 100% of the spins' squared length, with the same weights.", "The remaining notes are on the crystal's structure and ground state.", "In r²SCAN, a gap as narrow as this crystal's is often half the real one, or less."]}, "run_times": {"this_property": ["r²SCAN+SOC single point with band energies (15 atoms, 4×4×4 k-mesh, with a search for the band edges over many further k-points): 76 s on 16 vCPUs (Intel Xeon)."]}}